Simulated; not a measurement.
{"formula": "Co2FeGe", "space_group": "Fm-3m", "property": "a calculation that gave no result", "of": {"calculation": "a search for hops corrected by DFT", "settings": {"ion": "Co", "by": "interstitial", "directions": 1}}, "method": {"name": "a search for hops corrected by DFT, for the crystal as relaxed in r²SCAN", "program": "UPET 0.3.1, and the DFT code"}, "notes": ["The remaining notes are on the crystal's structure and ground state.", "r²SCAN can give a metal moments that are too large, or that the real one lacks, and can choose the wrong order."], "structure": {"cell": {"a": 5.703}, "sites": [["Co", "8c", 0.25, 0.25, 0.25], ["Fe", "4a", 0, 0, 0], ["Ge", "4b", 0.5, 0.5, 0.5]], "relaxed_in": "r²SCAN", "starting_structure": "a calculated one from the Materials Project"}, "ground_state": {"method": "r²SCAN", "program": "dft", "energy_above_hull_meV_per_atom": 0, "magnetic_order": "ferromagnetic"}, "notes_on_the_results": {"notes": ["No barrier is given for interstitial Co, since DFT didn't settle the saddle in 10 steps from the learned potential's structure. The search ran in the learned potential PET-OMat, in a supercell of 64 atoms that repeats every 9.9 Å, with the crystal's lattice held. The interstitial is neutral, since the crystal is a metal. As the potential relaxes it in this supercell, without DFT, the interstitial can rest in several forms. Form A is at (0.00, 0.37, 0.37), with 1 Fe at 2.02 Å, 2 Co at 2.12 Å and 2 Ge at 2.29 Å. Form B, which is 0.27 eV higher, is a pair of Co atoms 2.02 Å apart that share one Co site. In r²SCAN, form A is the lowest, and form B is 0.28 eV higher. Energies are counted from the interstitial's lowest form, and the potential's values, in the same supercell, are in brackets. Those values, all of the potential's other figures below and the lengths of the hops come from structures that the potential relaxed and DFT didn't. The interstitial's hops calculated in r²SCAN are one from form A to form A, of 1.92 Å along ⟨110⟩, with its saddle at 0.44 eV (0.54); one from form A to form A, of 1.05 Å along ⟨110⟩, at 2.13 eV (0.31). DFT's steps broke off before they had settled the saddle at 2.13 eV, so that energy is only the last step's, and is no result. The potential's own energies, on structures that it relaxed and DFT didn't, give 0.54 eV in this supercell. Taken as they stand, DFT's give a path in all three directions at 2.13 eV. That figure comes from a run that broke down, so it is no result. The potential's own figures are also in doubt, since the top of a hop that may decide the barrier changes from 0.54 to 0.39 eV between supercells of 64 and 256 atoms. Within one search, any second potential only recalculates the energies, with no atom moved, and its figures aren't given here."]}, "run_times": {"this_calculation": ["The learned potential PET-OMat, relaxations and nudged elastic bands for an interstitial's hops, then single points of the smaller cell in MACE-MPA-0 (65 atoms, at least 6 paths, minima and saddles relaxed again with 257 atoms): 20 min on 16 vCPUs (AMD EPYC).", "The learned potential PET-OMat, finite-difference Hessian to precondition DFT's steps, 4 runs (65 atoms): 47 to 56 s each on 4 vCPUs (AMD EPYC), summing to 3.5 min.", "r²SCAN single point, 24 runs (65 atoms, 5×5×5 k-mesh, spin-polarised): 5.5 to 21 min each on 16 vCPUs, summing to 4.3 h.", "r²SCAN single point, 5 runs (65 atoms, 5×5×5 k-mesh, spin-polarised): 9.8 to 13 min each on 32 vCPUs (AMD EPYC), summing to 57 min.", "Together these used 105 vCPU-hours."]}}